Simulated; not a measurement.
{"formula": "CaCu3Ga2Sb2O12", "space_group": "Pn-3", "property": "relaxed structure and formation energy", "method": {"name": "r²SCAN+U (U = 3 eV on Cu)", "program": "dft", "known_error": "On oxides, oxysalts and halides of mono- and divalent Cu in our tests, each left out of the fit of its elements' energies, it missed measured formation enthalpies by 0.02 eV per atom on average. Its competing phases and elements may have used one too. Put on one zero, their energies agreed within 0.13 meV per atom in nine of ten, but about one magnetic run in fifty ended in another state."}, "notes": ["A learned potential took the relaxation's first steps, and DFT finished it. No distortion of lower symmetry was looked for, except any that an order of spins or orbitals brings, so the crystal may be unstable against one.", "The values with spin–orbit coupling rest on a further run, with no atom moved and the spins started along c. All the others leave it out.", "The hull is built from a list of measured and predicted phases of these elements, in the same method. Most of those were relaxed by a learned potential and then loosely by DFT, which in a few left the potential's cell as it was.", "The energies of the metals with a U, and of O₂, F₂ and Cl₂, each have a shift that is fitted to measured formation enthalpies.", "Our list of phases has no other structure of this formula, so none was compared.", "The relaxed crystal is itself among the listed phases, one from the Materials Project.", "In our tests on ten oxides and oxychlorides of divalent Cu, the gap in r²SCAN with a U missed measured ones by 0.4 eV on average, and was from 1.0 too narrow to 0.4 too wide.", "r²SCAN+U can choose the wrong magnetic order, or give one to a crystal that really has none."], "caution": "Some of these results are doubtful; see the notes after them.", "structure": {"origin_choice": 2, "cell": {"a": 7.459}, "sites": [["Ca", "2a", 0.25, 0.25, 0.25], ["Cu", "6d", 0.25, 0.75, 0.75], ["Ga", "4b", 0, 0, 0], ["Sb", "4c", 0.5, 0.5, 0.5], ["O", "24h", 0.0541, 0.5724, 0.7499]], "relaxed_in": "r²SCAN+U (U = 3 eV on Cu)", "before_relaxation": {"source": "a calculated one from the Open Quantum Materials Database", "space_group": "Pn-3", "origin_choice": 2, "cell": {"a": 7.475}, "sites": [["Ca", "2a", 0.25, 0.25, 0.25], ["Cu", "6d", 0.25, 0.75, 0.75], ["Ga", "4b", 0, 0, 0], ["Sb", "4c", 0.5, 0.5, 0.5], ["O", "24h", 0.0543, 0.5743, 0.7492]]}}, "values": {"formation_energy_eV_per_atom": -1.746, "energy_above_hull_meV_per_atom": 17, "band_gap_eV": 2.49, "gap_is_direct": false, "least_direct_gap_eV": 2.59, "density_g_per_cm3": 6.45, "volume_Å3_per_atom": 10.38, "magnetic_order": "ferromagnetic", "kind_of_order_is_decided_in_this_method": true, "net_moment_μB_per_formula_unit": 3.0, "formation_energy_with_spin_orbit_eV_per_atom": -1.742, "band_gap_with_spin_orbit_eV": 2.48, "dimensions_of_bonding": 3, "is_polar": false, "nearest_neighbours_Å": {"Cu–O": 1.97, "Ga–O": 1.98, "Sb–O": 1.98, "Ca–O": 2.63}, "neighbours": {"Ca": "12 O at 2.63 Å [CaO₁₂ icosahedron]", "Cu": "8 O (4 at 1.97 and 4 at 2.81 Å) [CuO₄ square, angles 84 to 96°; 4 more O at 3.31 Å]", "Ga": "6 O at 1.98 Å [GaO₆ octahedron]", "Sb": "6 O at 1.98 Å [SbO₆ octahedron]", "O": "2 Cu at 1.97 and 2.81 Å, 1 Ga at 1.98 Å, 1 Sb at 1.98 Å and 1 Ca at 2.63 Å"}, "shortest_distances_of_other_pairs_Å": {"Ca–Ga": 3.23, "Ca–Sb": 3.23, "Cu–Ga": 3.23, "Cu–Sb": 3.23, "Ca–Cu": 3.73, "Cu–Cu": 3.73, "Ga–Sb": 3.73}, "lowest_mixture_of_other_formulas": [{"formula": "CaSb2O6", "space_group": "P-31m", "share_of_atoms": 0.45, "formation_energy_eV_per_atom": -2.169, "structure_is_from": "the Materials Project"}, {"formula": "CuO", "space_group": "C2/c", "share_of_atoms": 0.3, "formation_energy_eV_per_atom": -0.813, "structure_is_from": "the Materials Project"}, {"formula": "Ga2O3", "space_group": "C2/m", "share_of_atoms": 0.25, "formation_energy_eV_per_atom": -2.176, "structure_is_from": "the Materials Project"}], "energy_above_that_mixture_meV_per_atom": 17}, "notes_on_the_results": {"notes": ["The formation energy is relative to fcc Ca, Cu's fitted energy, α-Ga, rhombohedral Sb and O₂'s fitted energy.", "Occupations of the d shells' natural orbitals, out of 1 for each spin, with U = 3 eV on Cu: Cu, majority 1.00 × 3, 0.99 × 2 and minority 1.00 × 3, 0.98, 0.34.", "The electrons with a U may settle in several states, and this is the lowest that a search found in this cell.", "The band gap runs from the top of the valence bands at a point near k = (0.5, 0.19, 0.06) in the majority spin to the bottom of the conduction bands at a point near k = (0.5, 0.5, 0.17) in the other. At their nearest, the two edges' k-points lie 0.28 Å⁻¹ apart. The least direct gap within one spin lies at Γ. Here k is in the reciprocal axes of the conventional cell."]}, "run_times": {"relaxation_and_ground_state": ["The learned potential PET-MAD, first guess at the structure, which DFT may not use (40 atoms): 17 s on 4 vCPUs (AMD EPYC).", "r²SCAN+U single point, 7 runs (40 atoms): from 14 s (3×3×3 k-mesh, light settings) to 33 s (3×3×3 k-mesh, spin-polarised, light settings) on 4 vCPUs (AMD EPYC), summing to 2.7 min.", "r²SCAN+U single point, 12 runs (spin-polarised): from 15 s (80 atoms, 16 k-points, light settings) to 71 s (40 atoms, 5×5×5 k-mesh) on 16 vCPUs (AMD EPYC), summing to 5.3 min.", "r²SCAN+U search for the lowest filling of the orbitals, 2 runs (40 atoms, 2×2×2 k-mesh, spin-polarised, light settings): 37 s each on 4 vCPUs (AMD EPYC).", "r²SCAN+U relaxation (40 atoms, 3×3×3 k-mesh, spin-polarised, 5 steps): 19 s on 16 vCPUs (AMD EPYC).", "r²SCAN+U single point with band energies, 4 runs (40 atoms, spin-polarised): from 18 s (5×5×5 k-mesh, bands at 10 k-points) to 30 s (5×5×5 k-mesh, bands at 16 k-points) on 16 vCPUs (AMD EPYC), summing to 93 s.", "r²SCAN+U+SOC single point with band energies (40 atoms, 3×3×3 k-mesh, bands at 13 k-points): 5.5 min on 16 vCPUs (AMD EPYC).", "Together these used 3.7 vCPU-hours."]}}